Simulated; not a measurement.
{"formula": "K2ZrI2Br4", "space_group": "C2/m", "property": "effective masses", "method": {"name": "r²SCAN+rVV10 without spin–orbit coupling or phonons, as the bare bands' conductivity masses, averaged over each edge's carriers at 300 K", "program": "The DFT code and BoltzTraP2 26.3.1", "known_error": "In our tests against HSE06 with spin–orbit coupling, r²SCAN's mean masses were 8% off for the electrons of 12 semiconductors and 13% off for the holes of nine, which were mostly too light."}, "notes": ["A carrier's mass is the harmonic mean over directions.", "The distance to the next band is the least at one k-point, among the states within 0.1 eV of the edge.", "Spin–orbit coupling on its heavy atoms can change the masses markedly.", "Coordinates of k are in the reciprocal axes of the conventional cell.", "The remaining notes are on the crystal's structure and ground state.", "The gap of a halide in r²SCAN+rVV10 is typically 25 to 35% too narrow, by our tests.", "With spin–orbit coupling a gap in r²SCAN+rVV10 is usually too narrow, so it needn't be nearer the real one than the gap without."], "caution": "Some of these results are doubtful; see the notes after them.", "structure": {"cell": {"a": 13.412, "b": 7.484, "c": 7.636, "beta": 124.11}, "sites": [["K", "4i", 0.2482, 0, 0.7902], ["Zr", "2a", 0, 0, 0], ["I", "4i", 0.2521, 0, 0.3344], ["Br", "8j", 0.0396, 0.2465, 0.801]], "relaxed_in": "r²SCAN+rVV10", "starting_structure": "a calculated one from the Alexandria database"}, "values": {"electron_mass_mₑ": 2.4, "electron_masses_by_direction_mₑ": {"at 4° from the normal to the bc plane": 1.5, "at 4° from c": 3.2, "along b": 3.4}, "electron_density_of_states_mass_mₑ": 6.2, "effective_density_of_conduction_states_at_300_K_per_cm3": 3.9e+20, "conduction_bottom_at": "zone-boundary point k = (0.5, 0.5, −0.5)", "distance_to_the_next_conduction_band_eV": 0.0, "hole_mass_mₑ": 1.9, "hole_masses_by_direction_mₑ": {"at 19° from the normal to the bc plane": 1.3, "along b": 2.0, "at 19° from c": 3.0}, "hole_density_of_states_mass_mₑ": 5.1, "effective_density_of_valence_states_at_300_K_per_cm3": 2.9e+20, "valence_top_at": "near k = (0.09, 0, −0.16)", "distance_to_the_next_valence_band_eV": 0.0}, "ground_state": {"method": "r²SCAN+rVV10", "program": "dft", "energy_above_hull_meV_per_atom": 13, "magnetic_order": "none"}, "notes_on_the_results": {"notes": ["With spin–orbit coupling the conduction bottom is at Γ, so the electrons' masses may differ from these.", "With spin–orbit coupling the valence top is at Γ, so the holes' masses may differ from these."]}, "run_times": {"this_property": ["r²SCAN+rVV10 single point with band energies, 6 runs (9 atoms, 3×3×3 k-mesh): from 6 s (bands at 56 k-points) to 23 s (bands at 320 k-points) on 16 vCPUs (Intel Xeon), summing to 83 s.", "r²SCAN+rVV10 single point with band energies (9 atoms, 3×3×3 k-mesh, bands at 1 k-point): 9 s on 4 vCPUs (Intel Xeon).", "BoltzTraP2, band interpolation and Boltzmann transport (9 atoms, 9 bands, 634 irreducible k-points): 28 s on 4 vCPUs (Intel Xeon).", "Together these used 25 vCPU-minutes."]}}